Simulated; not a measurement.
{"formula": "UCo", "space_group": "I2_13", "property": "Bader charges", "method": {"name": "r²SCAN, with Bader's analysis of the density", "program": "our DFT code", "known_error": "In our tests on over 100 crystals, our DFT code's and VASP's mean charges of an element differed by 0.01 e in the median, and by about 0.3 e at most, in perchlorates, where our DFT code's match a calculation with all the electrons."}, "notes": ["A Bader charge is not an oxidation state: in a salt it's usually smaller, and in an alloy it also counts how the atoms share the space.", "Our own script averages the atoms' charges, and gives any maximum of the density on a bond between two like atoms of a non-metal or metalloid to those atoms.", "Electrons between the atoms, as in an electride, count as an atom's unless the density has a maximum there.", "The values leave out spin–orbit coupling.", "The remaining notes are on the crystal's structure and ground state.", "DFT can miss strong correlation in the 5f bands of uranium, so the real states at the Fermi level may be quite different."], "caution": "The crystal's structure or ground state is in some doubt; see the notes after the results.", "values": {"mean_charges_e": {"U": 0.67, "Co": -0.67}, "mean_basin_volumes_Å3": {"U": 17.9, "Co": 12.7}}, "structure": {"cell": {"a": 6.258}, "sites": [["U", "8a", 0.0349, 0.0349, 0.0349], ["Co", "8a", 0.2968, 0.2968, 0.2968]], "relaxed_in": "r²SCAN", "starting_structure": "a measured one from the Crystallography Open Database"}, "ground_state": {"method": "r²SCAN", "program": "our DFT code", "energy_above_hull_meV_per_atom": 0, "magnetic_order": "none"}, "notes_on_the_results": {"notes": ["The remaining notes are on the crystal's structure and ground state.", "Spin–orbit coupling takes the ground state's density of states at the Fermi level from 0.84 to 1.24 per eV per atom. So large a change may come from a sharp peak, and is then unreliable."]}, "run_times": {"this_property": ["Our DFT code, r²SCAN single point with Bader charges (8 atoms, 9×9×9 k-mesh): 46 s on 4 vCPUs (AMD EPYC)."]}}